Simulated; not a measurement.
{"formula": "Rb2Pu3AsO12", "space_group": "P-1", "property": "relaxed structure and formation energy", "method": {"name": "r²SCAN+U (U = 1 eV on Pu)", "program": "dft", "known_error": "On 18 oxides and halides of Np and Pu in our tests, each left out of the fit of its elements' energies, it missed measured formation enthalpies by 0.04 eV per atom on average, but, partly against estimated enthalpies, it put some halides 0.05 to 0.27 too low."}, "notes": ["A learned potential took the relaxation's first steps, and DFT finished it. No distortion of lower symmetry was looked for, except any that an order of spins or orbitals brings, so the crystal may be unstable against one.", "The values with spin–orbit coupling rest on a further run, with no atom moved and the spins started along c. All the others leave it out.", "The hull is built from a list of measured and predicted phases of these elements, in the same method. Most of those were relaxed by a learned potential and then loosely by DFT, which in a few left the potential's cell as it was.", "The energies of the metals with a U, and of O₂, F₂ and Cl₂, each have a shift that is fitted to measured formation enthalpies.", "The density takes Pu's mass number as 244.", "A label such as Pu1 counts that element's sites, in the structure's order.", "The formation energy is relative to bcc Rb, Pu's fitted energy, black As (not its usual form) and O₂'s fitted energy.", "Our list of phases has no other structure of this formula, so none was compared.", "The moments on plutonium are the spins alone, without the orbital moment, which opposes the spin and is usually as large or larger. The real moments on plutonium, and their order, may be quite different, or they may vanish.", "Plutonium has no stable isotope, so this crystal is radioactive.", "The formation energy isn't corrected for spin–orbit coupling.", "In our tests on NpO₂ and PuO₂, the gap in r²SCAN+U was 0.9 to 1.4 eV too narrow (against the measured gaps in McCleskey et al., J. Appl. Phys. 113, 013515, 2013).", "r²SCAN+U can choose the wrong magnetic order, or give one to a crystal that really has none.", "With a U, an order of the f orbitals can distort a crystal far more than it really does."], "caution": "Some of these results are doubtful; see the notes after them.", "values": {"formation_energy_eV_per_atom": -2.351, "energy_above_hull_meV_per_atom": 137, "band_gap_eV": 0.87, "gap_is_direct": false, "least_direct_gap_eV": 0.91, "density_g_per_cm3": 6.23, "volume_Å3_per_atom": 17.33, "magnetic_order": "ferromagnetic", "kind_of_order_is_decided_in_this_method": false, "net_moment_μB_per_formula_unit": 7.0, "band_gap_with_spin_orbit_eV": 0.82, "dimensions_of_bonding": 3, "is_polar": false, "nearest_neighbours_Å": {"As–O": 1.79, "Pu–O": 1.9, "Rb–O": 3.13}, "neighbours": {"Rb": "13 O at 3.13 to 3.88 Å [2 more O at 3.97 to 4.03 Å]", "Pu1": "6 O (2 at 1.90, 2 at 2.04 and 2 at 2.27 Å) [PuO₆ octahedron, uneven bonds]", "Pu2": "6 O (2 at 1.90, 2 at 2.03 and 2 at 2.31 Å) [PuO₆ octahedron, uneven bonds, angles 87 to 93°]", "Pu3": "6 O (2 at 1.96, 2 at 2.14 and 2 at 2.33 Å) [PuO₆ octahedron, uneven bonds, angles 87 to 93°]", "As": "6 O (2 at 1.79, 2 at 1.85 and 2 at 1.86 Å) [AsO₆ octahedron]", "O1 and O4": "2 Pu (1 at 1.90 and 1 at 2.31 to 2.33 Å) (135 to 137° apart) and 2 Rb at 3.38 to 3.62 Å", "O2": "2 Pu at 1.96 and 2.27 Å (133° apart) and 2 Rb at 3.13 and 3.27 Å", "O3 and O5": "1 As at 1.79 to 1.85 Å, 1 Pu at 2.04 to 2.14 Å and 1 Rb at 3.15 to 3.35 Å", "O6": "1 As at 1.86 Å, 1 Pu at 2.03 Å and 1 Rb at 3.67 Å"}, "shortest_distances_of_other_pairs_Å": {"Pu–Pu": 3.88, "Rb–As": 4.3}, "lowest_mixture_of_other_formulas": [{"formula": "PuO2", "space_group": "Fm-3m", "share_of_atoms": 0.444, "formation_energy_eV_per_atom": -3.613, "structure_is_from": "the Materials Project"}, {"formula": "Rb5As3O10", "space_group": "P2_12_12_1", "share_of_atoms": 0.333, "formation_energy_eV_per_atom": -1.864, "structure_is_by_analogy": true}, {"formula": "RbPuO4", "space_group": "P2_1/c", "share_of_atoms": 0.111, "formation_energy_eV_per_atom": -2.346, "structure_is_by_analogy": true}, {"formula": "O2", "share_of_atoms": 0.111}], "energy_above_that_mixture_meV_per_atom": 137}, "structure": {"cell": {"a": 7.417, "b": 7.433, "c": 7.439, "alpha": 63.47, "beta": 62.96, "gamma": 63.83}, "sites": [["Rb", "2i", 0.1275, 0.6742, 0.6013], ["Pu", "1a", 0, 0, 0], ["Pu", "1e", 0.5, 0.5, 0], ["Pu", "1f", 0.5, 0, 0.5], ["As", "1d", 0.5, 0, 0], ["O", "2i", 0.1505, 0.7072, 0.061], ["O", "2i", 0.1955, 0.0535, 0.6514], ["O", "2i", 0.2137, 0.0568, 0.0534], ["O", "2i", 0.4356, 0.3531, 0.2946], ["O", "2i", 0.4425, 0.9415, 0.2774], ["O", "2i", 0.446, 0.2852, 0.9484]], "relaxed_in": "r²SCAN+U (U = 1 eV on Pu)", "before_relaxation": {"source": "a calculated one from the Alexandria database", "space_group": "R-3m", "cell": {"a": 7.781, "c": 17.837}, "sites": [["Rb", "6c", 0, 0, 0.368], ["Pu", "9d", 0.5, 0, 0.5], ["As", "3a", 0, 0, 0], ["O", "18h", 0.1154, 0.8846, 0.9421], ["O", "18h", 0.127, 0.873, 0.1955]]}}, "notes_on_the_results": {"notes": ["The crystal's relaxation began in space group R-3m with 18 atoms in the primitive cell, and didn't keep that symmetry.", "Through its 6 O, each Pu shares corners with 4 Pu (Pu–O–Pu 133 to 137°) and 2 As. Through its 6 O, As shares corners with 6 Pu. That count leaves out Rb.", "The magnetic order is undecided, since the lowest states are too close to rank with confidence.", "The gap depends on the order: in r²SCAN+U and on the same k-points, another state, with opposed spins and no net moment, has a gap that is 0.11 eV wider.", "Occupations of the f shells' natural orbitals, out of 1 for each spin, with U = 1 eV on Pu: Pu2, majority 0.99, 0.98, 0.59, 0.44, 0.28, 0.20, 0.18 and minority 0.40, 0.28, 0.18, 0.15, 0.13, 0.07, 0.00; Pu1, majority 0.99, 0.98, 0.57, 0.43, 0.29, 0.20, 0.19 and minority 0.39, 0.27, 0.19, 0.16, 0.13, 0.07, 0.00; Pu3, majority 0.99, 0.98, 0.97, 0.52, 0.28, 0.20, 0.13 and minority 0.28, 0.19, 0.14, 0.10, 0.05, 0.04, 0.00. These 5f orbitals are found without spin–orbit coupling, which would mix them, so the real states are combinations of them.", "The electrons with a U may settle in several states, and this is the lowest that a search found in this cell. The orbitals with a U have less symmetry than the starting structure, and the atoms were free to follow.", "The band gap is indirect, from the zone-boundary point k = (0, 0, 0.5) to the zone-boundary point k = (0.5, 0.5, 0.5). Both edges of the gap belong to the majority spin. The least direct gap within one spin lies at the zone-boundary point k = (0, 0, 0.5). Here k is in the reciprocal axes of the conventional cell."]}, "run_times": {"relaxation_and_ground_state": ["The learned potential PET-OMat, first guess at the structure, which DFT may not use (18 atoms): 11 s on 4 vCPUs (Intel Xeon).", "r²SCAN+U single point, 7 runs (18 atoms): from 48 s to 15 min (both of those: 3×3×3 k-mesh, spin-polarised) on 4 vCPUs (Intel Xeon), summing to 40 min.", "r²SCAN+U single point, 34 runs (spin-polarised): from 18 s (18 atoms, 3×3×3 k-mesh, light settings) to 12 min (18 atoms, 192 k-points) on 16 vCPUs, summing to 2.8 h.", "r²SCAN+U search for the lowest filling of the orbitals, 3 runs (18 atoms, spin-polarised, light settings): from 2.9 min (12 k-points) to 4.4 min (2×2×2 k-mesh) on 4 vCPUs (Intel Xeon), summing to 11 min.", "r²SCAN+U relaxation, 2 runs (18 atoms, 4×4×4 k-mesh, spin-polarised): 7.7 min (8 steps) and 23 min (18 steps) on 16 vCPUs (Intel Xeon).", "r²SCAN+U single point with band energies, 4 runs (18 atoms, spin-polarised): from 83 s (144 k-points, bands at 246 k-points) to 3.7 min (144 k-points, bands at 45 k-points) on 16 vCPUs, summing to 9.0 min.", "r²SCAN+U+SOC single point with band energies (18 atoms, 48 k-points, bands at 14 k-points): 3.0 min on 16 vCPUs (AMD EPYC).", "Together these used 59 vCPU-hours."]}}